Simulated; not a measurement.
{"formula": "RbMnCl3·2H2O", "space_group": "P-1", "property": "refractive index and optical absorption", "method": {"name": "r²SCAN+U by independent particles, moved to HSE06's gap, without excitons, local fields, phonons or spin–orbit coupling", "program": "dft", "known_error": "We have no test on magnets, and in our tests on 54 other crystals with direct gaps over 1.2 eV, it missed the refractive index measured below the gap by 3% on average."}, "notes": ["In a magnet one shift for all transitions is crude, and those within an ion's own shell, which colour many such crystals, are missing.", "The onsets share the error of HSE06's gap. We have no test on such salts of divalent manganese, and in our tests on ten ionic halides without moments, to which it gave 4 to 6 eV, HSE06 was 1.1 to 2.6 eV narrower than the measured band gap.", "The remaining notes are on the crystal's structure and ground state.", "In our tests on five chlorides and bromides, the gap in r²SCAN with a U was up to 1.5 eV too narrow.", "r²SCAN+U can choose the wrong magnetic order, or give one to a crystal that really has none."], "structure": {"cell": {"a": 6.579, "b": 7.024, "c": 8.997, "alpha": 91.91, "beta": 108.27, "gamma": 113.06}, "sites": [["Rb", "2i", 0.24, 0.0642, 0.3291], ["Mn", "2i", 0.4989, 0.3309, 0.8308], ["O", "2i", 0.2487, 0.7523, 0.999], ["O", "2i", 0.2439, 0.4251, 0.6701], ["H", "2i", 0.0866, 0.7164, 0.9907], ["H", "2i", 0.1239, 0.4544, 0.694], ["H", "2i", 0.2491, 0.4735, 0.5704], ["H", "2i", 0.2687, 0.8158, 0.9065], ["Cl", "2i", 0.2601, 0.5801, 0.3465], ["Cl", "2i", 0.2545, 0.2816, 0.0085], ["Cl", "2i", 0.2728, 0.9533, 0.693]], "relaxed_in": "r²SCAN+U (U = 1.7 eV on Mn)", "starting_structure": "a measured one from the Crystallography Open Database"}, "values": {"refractive_index_at_long_wavelengths": 1.64, "electronic_permittivity": 2.68, "refractive_index_at_589_nm": 1.65, "refractive_index_at_589_nm_by_polarisation": {"at 46° from a": 1.63, "at 37° from b": 1.64, "at 33° from c": 1.7}, "birefringence_at_long_wavelengths": 0.067, "birefringence_at_589_nm": 0.071, "abbe_number": 48, "onset_of_direct_absorption_at_1_per_μm_eV": 5.82, "onset_above_band_gap_eV": 0.51, "onset_of_direct_absorption_at_10_per_μm_eV": 6.7, "direct_absorption_at_589_nm_per_μm": 0, "efficiency_of_an_ideal_solar_cell_0.5_μm_thick_by_direct_absorption_percent": 0.0}, "ground_state": {"method": "r²SCAN+U", "program": "dft", "energy_above_hull_meV_per_atom": 0, "magnetic_order": "antiferromagnetic"}, "notes_on_the_results": {"notes": ["Every transition is moved up by 0.72 eV, which makes the least direct gap 5.33 eV, as in HSE06. The band gap in HSE06 is 5.31 eV, and without phonons nothing is absorbed between the two.", "The transition across r²SCAN+U's least direct gap is forbidden or nearly so: its Kane energy 2|p|²/m is under 0.01 eV. The first transition at that point whose mean Kane energy is 1 eV or more lies 1.18 eV higher.", "Direct absorption that is under 1 per μm, but can still matter in a thick piece, begins at the least direct gap of 5.33 eV.", "The polarisations' onsets lie close together: their spread, from where one reaches 1 per μm to where all do, is 0.04 eV.", "Up to 12 eV, the mean ε₂, smoothed, has a peak of 3.1 at 10.1 eV."]}, "run_times": {"this_property": ["HSE06 single point with band energies (44 atoms, 12 k-points, bands at 9 k-points, spin-polarised): 87 s on 32 vCPUs (AMD EPYC).", "r²SCAN+U single point with independent-particle optics, 2 runs (44 atoms, 72 k-points, spin-polarised): 78 s (1 k-point for the optics, 109 empty bands) and 80 min (165 empty bands) on 16 vCPUs (AMD EPYC).", "Together these used 22 vCPU-hours."]}}